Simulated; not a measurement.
{"formula": "CeRhIn", "space_group": "P-62m", "property": "magnetic ordering temperature, exchange couplings and magnons", "method": {"name": "r²SCAN linear response, with a classical Monte Carlo", "program": "The DFT code and UppASD 6.0.2"}, "notes": ["The spins are turned slightly, with all the electrons free to relax, and the energy is mapped on E = −Σ J e·e over pairs of unit vectors, so a positive J favours parallel spins.", "The response is on a k-mesh of 588 points, with 102 empty bands and a smearing of 0.1 eV.", "The Curie–Weiss temperature is much rougher than an ordering temperature, and can have the wrong sign where couplings compete.", "The remaining notes are on the crystal's structure and ground state.", "A real form can lie above another if it is made at high pressure or temperature. DFT can also misrank two forms, as r²SCAN puts rutile above anatase, and hcp Co above bcc.", "r²SCAN leaves the 4f electron of trivalent Ce at the Fermi level, which can make an insulator a metal. A partly filled 4f shell has several states in r²SCAN, and a calculation can end in one that is up to 0.1 eV per atom above the lowest.", "r²SCAN can give a metal moments that are too large, or that the real one lacks, and can choose the wrong order."], "caution": "Some of these results are doubtful; see the notes after them.", "structure": {"cell": {"a": 7.59, "c": 4.025}, "sites": [["Ce", "3f", 0.4135, 0, 0], ["Rh", "1a", 0, 0, 0], ["Rh", "2d", "1/3", "2/3", 0.5], ["In", "3g", 0.7523, 0, 0.5]], "relaxed_in": "r²SCAN", "starting_structure": "a calculated one from the Materials Project"}, "values": {"curie_temperature_K": null}, "measured": ["Measurements find no magnetic order, at a low temperature, by magnetic susceptibility (quoted by Gordon et al., Office of Naval Research Technical Report No. 30, 1996)."], "ground_state": {"method": "r²SCAN", "program": "dft", "energy_above_hull_meV_per_atom": 34, "magnetic_order": "ferromagnetic", "kind_of_order_is_decided_in_this_method": false}, "notes_on_the_results": {"notes": ["Because of the f moments of Ce, none of the figures below is given as a value.", "In this calculation it is a metal. Its spins are Ce 0.92 μB, with what they induce around them. Spin–orbit coupling is left out, and the functional describes the f moments of Ce badly, so what follows may be far from the truth.", "The chief couplings in meV, each with the first atom's number of such neighbours: Ce–Ce +0.78 (4 at 3.96 Å), +1.50 (2 at 4.03 Å), +0.16 (2 at 5.44 Å), +0.07 (8 at 5.65 Å), −0.20 (4 at 6.76 Å), +0.07 (6 at 7.59 Å). They are chosen by strength, number and nearness, and the strongest left out is Ce–Ce −0.11 (4 at 11.06 Å), +0.01 (8 at 11.06 Å).", "All of one atom's couplings add up to: Ce +5.43 meV. The model fades them out between 7 and 14 Å, and each sum is of the faded ones, though the chief couplings are given whole.", "Cooled in UppASD, the model ends in a spiral or canted state, 0.09 meV per spin below this order. That gain is 3.2% of the cooled state's energy. In that state the Ce–Ce pairs at 3.96 Å that are parallel in this order have a mean cosine of +0.79, and the Ce–Ce pairs at 6.76 Å that are parallel in this order have a mean cosine of +0.29.", "In a classical Monte Carlo (UppASD) the cooled state orders at 8.0 K, against 22 K in mean field. That state isn't the collinear order that was calculated. Couplings from small turns may not hold so far from the calculated order, so they suggest only that turning some spins would lower it. Moments this small change their size as they turn, which the model leaves out, so the temperatures may be wrong by a factor of two or more. The Curie–Weiss temperature is +21 K.", "The remaining notes are on the crystal's structure and ground state.", "The crystal lies 34 meV per atom above another structure of this formula, one built by analogy with a form of LuRhIn, in space group Pnma.", "The magnetic order is undecided, since the lowest states are too close to rank with confidence."]}, "run_times": {"this_property": ["r²SCAN single point (9 atoms, 112 k-points, spin-polarised, light settings): 57 s on 4 vCPUs (AMD EPYC).", "r²SCAN single point with exchange couplings (9 atoms, 588 k-points, spin-polarised): 16 min on 16 vCPUs (AMD EPYC).", "UppASD, classical Heisenberg Monte Carlo temperature scan with the model's ground state (3 spins and 267 couplings per cell, supercells of some thousands of spins): 35 s on 16 vCPUs (Intel Xeon).", "Together these used 4.5 vCPU-hours."]}}